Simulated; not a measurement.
{"formula": "NaIn(BF4)2", "space_group": "P-3", "property": "orbital make-up of the electronic states", "method": {"name": "r²SCAN, with Löwdin's projections of the states", "program": "our DFT code", "known_error": "In our tests on 61 crystals, our DFT code and VASP agreed within 0.05 eV on a centre and 1 point on a share nine times in ten, but another choice of orbitals often changes a share by 10 to 60% of itself, and typically moves a centre by 0.1 eV, or by 0.3 for an early metal's d and 0.7 for a metal's p."}, "notes": ["Our DFT code projects the states on free atoms' orbitals, made orthogonal by Löwdin's method, and our own script averages over energy, so counts and shares are approximate.", "A shell's centre is the mean energy of the middle 80% of its filled states, over all its element's atoms, and its marks are the means around their 10% and 90% points. Its count includes its share of the bonds, so a formally empty shell has one too.", "What a shell has below the lowest energy that is counted, as in the 2s bands of N, O and F, is left out, so its count can be short.", "Energies are from the valence-band top, and states are counted down to −12 eV, or −17 for In 5s. A shell may have gaps between its marks, so its centre is a mean and needn't be a level. Weight in a distant band can pull a mark far out, and the centre too.", "The shares of the highest filled and the lowest empty state are means over any states that are degenerate with them. Those within 0.3 eV can differ, since a flatter band nearby can outweigh that state.", "The rest of the states lies in shells that aren't named, such as most elements' outer s, or in no orbital, as between the atoms. Most metals' empty p shells aren't projected on, so their neighbours' counts and shares take in part of that weight.", "These states are calculated without spin–orbit coupling, which would split In 5p.", "The remaining notes are on the crystal's structure and ground state.", "The gap of a halide in r²SCAN is typically 25 to 35% too narrow, by our tests."], "values": {"filled_shells": {"In 5s": {"electrons_per_atom": 1.9, "centre_eV": -0.54, "lower_mark_eV": -4.1, "upper_mark_eV": 0.0}, "In 5p": {"electrons_per_atom": 0.3, "centre_eV": -4.19, "lower_mark_eV": -6.8, "upper_mark_eV": -3.0}, "B 2p": {"electrons_per_atom": 0.8, "centre_eV": -6.47, "lower_mark_eV": -6.7, "upper_mark_eV": -5.8}, "F 2p": {"electrons_per_atom": 5.5, "centre_eV": -4.25, "lower_mark_eV": -7.0, "upper_mark_eV": -2.7}}, "shares_within_0.3_eV_of_the_valence_band_top_percent": {"In 5s": 81, "F 2p": 17, "the rest": 2}, "shares_within_0.3_eV_of_the_conduction_band_bottom_percent": {"In 5p": 85, "F 2p": 4, "B 2p": 1, "the rest": 9}, "shares_of_the_highest_filled_state_percent": {"In 5s": 81, "F 2p": 17, "the rest": 1}, "shares_of_the_lowest_empty_state_percent": {"In 5p": 76, "B 2p": 1, "F 2p": 1, "the rest": 22}}, "structure": {"cell": {"a": 5.09, "c": 7.946}, "sites": [["Na", "1a", 0, 0, 0], ["In", "1b", 0, 0, 0.5], ["B", "2d", "1/3", "2/3", 0.2403], ["F", "2d", "1/3", "2/3", 0.4178], ["F", "6g", 0.1064, 0.3829, 0.1833]], "relaxed_in": "r²SCAN", "starting_structure": "a calculated one from the Alexandria database"}, "ground_state": {"method": "r²SCAN", "program": "our DFT code", "energy_above_hull_meV_per_atom": 8, "magnetic_order": "none"}, "run_times": {"this_property": ["Our DFT code, r²SCAN single point with density of states (12 atoms, 144 k-points, 1,183-point k-mesh for the density of states): 17 s on 16 vCPUs (Intel Xeon)."]}}